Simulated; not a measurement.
{"formula": "Lu3Ni2Ge3", "space_group": "Cmcm", "property": "electric field gradients and quadrupole couplings", "method": {"name": "r²SCAN", "program": "our DFT code", "known_error": "In our tests on 74 crystals, 83 quadrupole couplings of various elements lay typically 10% from the measured ones, and within 25% four times in five, though small ones can be far off."}, "notes": ["The gradients are for atoms at rest. Vzz is the tensor's principal value of largest size. A coupling is the size of eQVzz/h, for the isotope's tabulated quadrupole moment Q (Stone, IAEA, INDC(NDS)-0833, 2021). A site's number counts its element's sites in the structure's order.", "Spin–orbit coupling is left out, which can move the gradients at and beside Lu. In our tests it moved some heavy elements' by next to nothing, and Bi's in Bi₂Se₃ by over half.", "The gradient at Ni is less sure than the known error says. In our repeats of gradients over 0.3 × 10²¹ V/m² that passed our other checks, our DFT code's and VASP's sizes differed by over a quarter at 17 of 48 sites of Ni and 12 of 44 of Ir, against 4% of all others."], "caution": "Some of these results are doubtful; see the notes after them.", "structure": {"cell": {"a": 4.121, "b": 10.039, "c": 13.744}, "sites": [["Lu", "4c", 0, 0.1355, 0.25], ["Lu", "8f", 0, 0.4126, 0.1091], ["Ni", "8f", 0, 0.2984, 0.6003], ["Ge", "4c", 0, 0.8388, 0.25], ["Ge", "8f", 0, 0.1223, 0.0385]], "relaxed_in": "r²SCAN", "starting_structure": "a calculated one from the Materials Project"}, "values": {"sites": {"Lu1": {"Vzz_1e21_V_per_m2": -8.33, "asymmetry": 0.33, "isotope": "175Lu", "quadrupole_coupling_size_MHz": 703, "highest_NQR_line_MHz": 149}, "Lu2": {"Vzz_1e21_V_per_m2": -4.37, "asymmetry": 0.69, "isotope": "175Lu", "quadrupole_coupling_size_MHz": 369, "highest_NQR_line_MHz": 75.0}, "Ni": {"Vzz_1e21_V_per_m2": 2.85, "asymmetry": 0.78, "isotope": "61Ni", "quadrupole_coupling_size_MHz": 11.2, "highest_NQR_line_MHz": 6.14}, "Ge1": {"Vzz_1e21_V_per_m2": 3.02, "asymmetry": 0.57, "Vzz_axis": "along c", "isotope": "73Ge", "quadrupole_coupling_size_MHz": 14.3, "highest_NQR_line_MHz": 2.32}, "Ge2": {"Vzz_1e21_V_per_m2": 11.6, "asymmetry": 0.24, "Vzz_axis": "along b", "isotope": "73Ge", "quadrupole_coupling_size_MHz": 55.0, "highest_NQR_line_MHz": 9.12}}}, "ground_state": {"method": "r²SCAN", "program": "our DFT code", "energy_above_hull_meV_per_atom": 0, "magnetic_order": "none"}, "notes_on_the_results": {"notes": ["By Löwdin's projections, Ge1's p orbital along the axis of Vzz holds 1.06 electrons, and the two across it 1.14 each on average; Ge2's p orbital along the axis of Vzz holds 0.91 electrons, and the two across it 1.13 each on average. These counts move charge from anions to cations, so they compare only between sites with like neighbours, and to about 0.03 electron. In our tests such counts followed large changes of a gradient, but not always those of about 10%.", "At Lu1, Lu2 and Ni, a coarser mesh of k-points may change the gradient by up to a quarter, or by 0.04 × 10²¹ V/m² where it is small."]}, "run_times": {"this_property": ["Our DFT code, r²SCAN single point with electric field gradients, 2 runs (16 atoms): 37 s (300 k-points) and 64 s (768 k-points) on 16 vCPUs (AMD EPYC).", "Our DFT code, r²SCAN single point (16 atoms, 300 k-points): 45 s on 16 vCPUs (AMD EPYC).", "Together these used 39 vCPU-minutes."]}}